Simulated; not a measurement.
{"formula": "Y3MnIn3Ge2", "space_group": "P-62m", "property": "magnetic moments under pressure", "method": {"name": "r²SCAN, from cells of slightly less and more volume with the shape and atoms relaxed, at 0 K", "program": "dft", "known_error": "In our tests of r²SCAN on three strongly magnetic metals, the net moment's fall with pressure was within 12% of the measured one in two of them, but three times too small in YFe₂, and in 29 crystals whose d ln m/d ln V was 1 or more, another meta-GGA found no magnetic order in half, and typically differed by a factor of two in the rest."}, "notes": ["The remaining notes are on the crystal's structure and ground state.", "r²SCAN can give a metal moments that are too large, or that the real one lacks, and can choose the wrong order."], "structure": {"cell": {"a": 7.402, "c": 4.241}, "sites": [["Y", "3f", 0.4108, 0, 0], ["Mn", "1a", 0, 0, 0], ["In", "3g", 0.7542, 0, 0.5], ["Ge", "2d", "1/3", "2/3", 0.5]], "relaxed_in": "r²SCAN", "starting_structure": "a calculated one from the Alexandria database"}, "values": {"log_moment_slope_with_log_volume": 0.67, "hydrostatic_bulk_modulus_GPa": 75.6}, "ground_state": {"method": "r²SCAN", "program": "dft", "energy_above_hull_meV_per_atom": 47, "magnetic_order": "antiferromagnetic"}, "notes_on_the_results": {"notes": ["With 2% less and more volume (steps of 0.02 in ln V), and the shape and atoms relaxed, in the same magnetic order, the pressure changes by +1.58 and −1.44 GPa, which is a bulk modulus of 75.6 GPa. Each 1% of volume changes a by 0.36% and c by 0.29%.", "The integral of the spin density's size, which is 0.51 μB per atom, changes by −1.37% when squeezed and by +1.33% when stretched, so d ln m/d ln V is 0.67."]}, "run_times": {"this_property": ["r²SCAN relaxation in a fixed cell, 5 runs (18 atoms, 294 k-points, spin-polarised): from 42 s (1 step) to 75 s (2 steps) on 16 vCPUs (Intel Xeon), summing to 4.9 min."]}}